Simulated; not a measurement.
{"layers_of": "NH", "formula": "HN", "series": "Only the coverage changes.", "face": "Mo(111)", "about": "Part of a network of reactions for the thermal atomic layer deposition of Mo on itself. The slab was cut from the crystal at rev-vdW-DF2's lattice (a = 3.149 Å), and is 9.7 Å thick, with its lowest 50% of atoms held. In rev-vdW-DF2 its surface energy is 8% above that of the lowest face that was tried, (110). In rev-vdW-DF2's tests of this slab with Cl, CO and an adatom, a finer k-mesh than the energies' moved an energy of adsorption by up to 0.03 eV (1.5%), a wider cell (where the site was the same) by 0.010 eV (0.6%), and more held layers by 0.06 eV (3.7%), where the percentages are of those energies' mean size.", "method": "Plane-wave PAW DFT in our DFT code. rev-vdW-DF2 made the structures and vibrations, from starts that learned potentials proposed, and r²SCAN+rVV10, optB88-vdW and RPBE are single points on those structures. optB88-vdW is close kin to rev-vdW-DF2, so their agreement shows little. RPBE has no dispersion, so it binds large fragments too weakly, to the slab and to each other. A star marks what is adsorbed. Energies are electronic, with no zero-point energy unless they say so. PET-MAD ran with D3 dispersion. The slab is Mo84, with its lowest 42 atoms held, in a cell of 1.20 nm² by 27.5 Å, with a dipole correction. Its k-mesh is 2×2 shifted for structures and 3×3 shifted for energies, which are extrapolated from a Gaussian smearing of 0.2 eV. Each energy had a search for lower electronic states. rev-vdW-DF2's also tested for a magnet, and the other methods have spin only where it found one. Each layer is the lowest that was found with every copy whole and touching the slab, and with no atom of the slab over about 1.8 Å from its site. It has to repeat with the cell, so an order that doesn't fit is missed. Copies may not come within bonding distance, of about 1.25 single bonds, except by metal, Si or B atoms, or as bare P. Nothing here tests a layer against breaking up, or against a compound of the film.", "known_errors": ["Against 9 binding energies of H, O and small molecules on Ru, Rh and Ir, derived from measurements, the mean absolute error was 0.33 eV (29% of the mean size) in rev-vdW-DF2, 0.49 (43%) in r²SCAN+rVV10, 0.33 (29%) in optB88-vdW and 0.29 (25%) in RPBE. In rev-vdW-DF2, all of them were too strong. RPBE's error is mostly that of NH₃ and two alkanes, which it binds too weakly or not at all. In rev-vdW-DF2, 7 differences between them of over 0.2 eV (0.61 on average) were 25% off, and 100% had the right sign. So rev-vdW-DF2 missed our pass mark (0.2 eV and 25%, with differences under 50% off and 85% right in sign). Trends between faces are barely tested. No measured case had a halogen, a precursor or a large ligand, or was on Mo or a compound.", "Against the 7 densest layers seen in vacuum on Ru and Rh, the mean absolute error was 0.10 of a layer (17% of the mean size) in rev-vdW-DF2, 0.14 (23%) in r²SCAN+rVV10, 0.10 (17%) in optB88-vdW and 0.08 (14%) in RPBE. Ours end where one more molecule binds by under 30 kT, partly at assumed temperatures, and Cl's and Br's were 56% and 31% too dense in rev-vdW-DF2, though slow sticking may limit the measured ones. Against 2 measured falls of binding with coverage on Ru, the mean absolute error was 0.18 eV (41% of the mean size) in rev-vdW-DF2, 0.15 (34%) in r²SCAN+rVV10, 0.18 (40%) in optB88-vdW and 0.07 (16%) in RPBE. So rev-vdW-DF2 met our pass mark (20% in the layers, and 0.2 eV and 50% in the falls). No measured case was of a large ligand, or on Mo or a compound.", "For 42 random fragments and faces, a search twice as long from another seed differed by 0.010 eV a copy on average over 216 counts (4% of their mean change with coverage), and 0.24 at worst, where no atom of the slab had moved by over 0.8 Å. Where one had, it was 0.037 eV a copy on average over 69 counts (11% of their mean change with coverage), and 0.23 at worst.", "In 54 random cases with no spin in the narrower cells, VASP's r²SCAN+rVV10 gave the changes in a copy's mean energy with coverage within 0.011 eV of this program's on average (2.4% of their mean size), and 0.05 eV at worst."], "search": "At each count the learned potential PET-MAD began 64 to 112 relaxations, of ordered and random arrangements and of changes to the lowest. Another learned potential also ranked the lowest, with short anneals. DFT relaxed up to 4 of each count, and a lower one may exist.", "reaction": "NH3(g) → NH* + H2(g)", "how_to_read": "A further copy's energy is the mean for those added since the row before. Structures have z from the clean slab's highest atom. Distances between copies leave out H. Only the last listed copy vibrates, with everything else still, and it needn't be a typical one.", "clean_face_in_rev-vdW-DF2": {"sides_Å": [[11.78, 0.0], [-5.89, 10.2]], "repeats_of_its_smallest_cell": 7, "work_function_eV": 4.27, "highest_atoms_Å": "Mo 2.52 6.31 -1.44; Mo 5.88 3.40 -1.44; Mo 9.25 0.48 -1.44; Mo -1.69 4.86 -1.44; Mo 1.68 1.94 -1.44; Mo -0.85 9.23 -1.44; Mo 6.72 7.77 -1.44; Mo -0.01 6.80 -0.72; Mo 3.36 3.88 -0.72; Mo 6.73 0.97 -0.72; Mo 7.57 5.34 -0.72; Mo -0.85 2.43 -0.72; Mo -3.37 9.71 -0.72; Mo 4.20 8.26 -0.72; Mo 1.67 8.74 0.00; Mo 5.04 5.83 0.00; Mo 8.41 2.91 0.00; Mo -2.53 7.28 0.00; Mo 0.83 4.37 0.00; Mo 4.20 1.45 0.00; Mo -0.01 0.00 0.00"}, "layers": [{"copies": 1, "per_nm²": 0.8, "each_further_copy_eV": {"rev-vdW-DF2": -0.94, "r²SCAN+rVV10": -0.94, "optB88-vdW": -0.93, "RPBE": -0.34, "range": "0.60 eV, 76% of their mean size (0.01 eV without RPBE)", "signs": "agree"}, "in_rev-vdW-DF2": {"copies_by_their_bonds": {"N to 4 Mo": 1}, "bonds_to_the_slab_Å": {"N–Mo": "2.08 to 2.25"}, "mean_bader_charge_e": -0.98, "work_function_eV": 4.11, "largest_move_of_a_slab_atom_Å": 0.21, "the_last_copy's_wavenumbers_cm-1": "294 353 489 620 684 3336", "structure_Å": "N -1.91 9.43 0.54; H -1.60 9.36 1.52"}}, {"copies": 4, "per_nm²": 3.3, "each_further_copy_eV": {"rev-vdW-DF2": -1.09, "r²SCAN+rVV10": -1.1, "optB88-vdW": -1.09, "RPBE": -0.47, "range": "0.63 eV, 67% of their mean size (0.01 eV without RPBE)", "signs": "agree"}, "mean_of_all_copies_eV": {"rev-vdW-DF2": -1.05, "r²SCAN+rVV10": -1.06, "optB88-vdW": -1.05, "RPBE": -0.44}, "in_rev-vdW-DF2": {"copies_by_their_bonds": {"N to 4 Mo": 4}, "bonds_to_the_slab_Å": {"N–Mo": "2.05 to 2.50"}, "to_the_nearest_other_copy_Å": "4.25 to 4.30", "mean_bader_charge_e": -1.0, "work_function_eV": 3.67, "largest_move_of_a_slab_atom_Å": 0.22, "the_last_copy's_wavenumbers_cm-1": "284 366 515 593 690 3328", "structure_Å": "N 5.70 -0.16 0.45; H 5.45 -0.46 1.40; N 3.07 7.26 0.49; H 2.94 6.87 1.44; N 2.37 2.67 0.46; H 2.14 2.37 1.42; N -0.88 5.41 0.51; H -1.32 5.26 1.43"}}, {"copies": 7, "per_nm²": 5.8, "each_further_copy_eV": {"rev-vdW-DF2": -0.79, "r²SCAN+rVV10": -0.77, "optB88-vdW": -0.8, "RPBE": -0.17, "range": "0.63 eV, 100% of their mean size (0.03 eV without RPBE)", "signs": "agree"}, "mean_of_all_copies_eV": {"rev-vdW-DF2": -0.94, "r²SCAN+rVV10": -0.93, "optB88-vdW": -0.94, "RPBE": -0.32}, "in_rev-vdW-DF2": {"copies_by_their_bonds": {"N to 4 Mo": 7}, "bonds_to_the_slab_Å": {"N–Mo": "2.04 to 2.26"}, "to_the_nearest_other_copy_Å": "4.45", "mean_bader_charge_e": -1.01, "work_function_eV": 3.24, "largest_move_of_a_slab_atom_Å": 0.16, "the_last_copy's_wavenumbers_cm-1": "277 337 524 615 620 3318", "structure_Å": "N 3.17 7.07 0.47; H 2.91 6.76 1.41; N -0.19 9.98 0.47; H -0.46 9.68 1.41; N -4.40 8.53 0.47; H -4.67 8.22 1.41; N 2.33 2.70 0.47; H 2.07 2.39 1.41; N 9.91 1.24 0.47; H 9.64 0.93 1.41; N 6.54 4.15 0.47; H 6.27 3.85 1.41; N -1.03 5.61 0.47; H -1.30 5.30 1.41"}}, {"copies": 9, "per_nm²": 7.5, "each_further_copy_eV": {"rev-vdW-DF2": -0.66, "r²SCAN+rVV10": -0.7, "optB88-vdW": -0.72, "RPBE": -0.28, "range": "0.44 eV, 75% of their mean size (0.06 eV without RPBE)", "signs": "agree"}, "mean_of_all_copies_eV": {"rev-vdW-DF2": -0.88, "r²SCAN+rVV10": -0.88, "optB88-vdW": -0.89, "RPBE": -0.32}, "in_rev-vdW-DF2": {"copies_by_their_bonds": {"N to 4 Mo": 5, "N to 3 Mo": 2, "N to 2 Mo": 2}, "bonds_to_the_slab_Å": {"N–Mo": "1.97 to 2.25"}, "to_the_nearest_other_copy_Å": "3.03 to 3.82", "mean_bader_charge_e": -0.97, "work_function_eV": 3.1, "largest_move_of_a_slab_atom_Å": 0.67, "the_last_copy_is_bonded": "N to 2 Mo", "the_last_copy's_wavenumbers_cm-1": "187 362 421 580 692 3383", "structure_Å": "N -1.86 9.42 0.46; H -1.36 9.35 1.37; N -2.50 5.43 0.51; H -2.06 4.95 1.30; N 6.49 4.09 0.47; H 6.25 3.77 1.42; N -1.77 1.89 1.02; H -1.46 2.31 1.91; N 6.44 8.72 0.33; H 6.60 8.22 1.21; N 3.32 7.04 0.43; H 2.99 6.65 1.33; N 0.42 5.86 1.20; H 0.08 6.06 2.15; N 2.35 2.64 0.46; H 2.08 2.39 1.42; N 6.97 -0.08 1.18; H 6.76 0.11 2.16"}}, {"copies": 11, "per_nm²": 9.2, "mean_of_all_copies_eV": {"rev-vdW-DF2": -0.84, "r²SCAN+rVV10": -0.85, "optB88-vdW": -0.87, "RPBE": -0.31}, "in_rev-vdW-DF2": {"copies_by_their_bonds": {"N to 4 Mo": 4, "N to 3 Mo": 4, "N to 2 Mo": 3}, "bonds_to_the_slab_Å": {"N–Mo": "1.93 to 2.31"}, "to_the_nearest_other_copy_Å": "2.79 to 3.19", "mean_bader_charge_e": -0.94, "work_function_eV": 3.0, "largest_move_of_a_slab_atom_Å": 0.96, "the_last_copy_is_bonded": "N to 3 Mo", "the_last_copy's_wavenumbers_cm-1": "329 474 515 557 776 3286", "structure_Å": "N 10.13 0.19 0.33; H 9.54 0.34 1.16; N -1.24 3.78 0.41; H -1.39 4.29 1.31; N 4.96 7.81 1.19; H 4.41 7.90 2.06; N -0.30 9.92 0.47; H -0.58 9.56 1.39; N 2.44 5.41 0.52; H 2.60 5.91 1.40; N 7.35 2.00 1.16; H 6.84 2.09 2.04; N 7.29 5.96 1.13; H 7.38 5.43 2.01; N -1.21 6.88 1.17; H -0.90 6.93 2.15; N 3.59 2.87 1.21; H 3.26 3.07 2.16; N 1.13 1.13 0.31; H 1.55 1.58 1.14; N -3.84 8.88 1.26; H -3.48 9.35 2.10"}}, {"copies": 14, "per_nm²": 11.6, "mean_of_all_copies_eV": {"rev-vdW-DF2": -0.75, "r²SCAN+rVV10": -0.76, "optB88-vdW": -0.78, "RPBE": -0.2}, "in_rev-vdW-DF2": {"copies_by_their_bonds": {"N to 3 Mo": 6, "N to 4 Mo": 5, "N to 2 Mo": 3}, "bonds_to_the_slab_Å": {"N–Mo": "1.90 to 2.50"}, "to_the_nearest_other_copy_Å": "2.63 to 3.02", "mean_bader_charge_e": -0.92, "work_function_eV": 3.15, "largest_move_of_a_slab_atom_Å": 1.16, "the_last_copy_is_bonded": "N to 3 Mo", "the_last_copy's_wavenumbers_cm-1": "275 372 535 675 813 3279", "structure_Å": "N -0.63 10.08 0.36; H -0.89 9.49 1.19; N 0.82 1.97 0.48; H 1.32 1.79 1.38; N 5.51 8.45 1.38; H 5.23 8.52 2.37; N -0.83 7.62 1.26; H -0.65 7.15 2.15; N 7.71 6.31 1.19; H 7.85 5.76 2.05; N 3.12 3.20 1.08; H 3.39 3.48 2.04; N 10.09 0.49 0.35; H 9.56 0.63 1.22; N 7.15 1.96 1.15; H 6.79 1.86 2.11; N 2.64 8.61 1.45; H 2.86 8.30 2.41; N 3.68 6.38 0.26; H 3.07 6.35 1.09; N 5.71 4.49 0.22; H 5.87 3.89 1.05; N 0.88 5.62 1.11; H 0.93 6.00 2.06; N -1.54 3.85 0.47; H -1.23 4.37 1.31; N 2.41 -0.04 1.11; H 2.70 -0.66 1.88"}}, {"copies": 15, "per_nm²": 12.5, "mean_of_all_copies_eV": {"rev-vdW-DF2": -0.65, "r²SCAN+rVV10": -0.65, "optB88-vdW": -0.68, "RPBE": -0.1}, "in_rev-vdW-DF2": {"copies_by_their_bonds": {"N to 4 Mo": 6, "N to 2 Mo": 4, "N to 3 Mo": 4, "N to 1 Mo": 1}, "bonds_to_the_slab_Å": {"N–Mo": "1.86 to 2.31"}, "to_the_nearest_other_copy_Å": "2.60 to 2.93", "mean_bader_charge_e": -0.9, "work_function_eV": 3.31, "largest_move_of_a_slab_atom_Å": 1.0, "the_last_copy_is_bonded": "N to 1 Mo", "the_last_copy's_wavenumbers_cm-1": "138 278 554 603 672 3302", "structure_Å": "N 10.12 0.34 0.33; H 9.57 0.48 1.19; N -1.30 3.85 0.44; H -1.35 4.34 1.35; N 0.86 5.64 1.13; H 0.73 5.83 2.13; N 5.37 8.25 1.38; H 5.08 8.33 2.37; N -0.42 9.97 0.39; H -0.80 9.80 1.34; N 3.59 6.27 0.21; H 2.95 6.23 1.02; N 5.67 4.40 0.22; H 5.86 3.80 1.04; N 2.67 8.52 1.39; H 2.82 8.07 2.30; N 7.28 1.95 1.14; H 6.85 1.84 2.06; N 7.55 6.19 1.23; H 7.68 5.67 2.10; N -1.20 7.22 1.28; H -0.94 7.11 2.27; N 2.90 3.36 1.02; H 3.18 3.74 1.93; N 0.87 1.72 0.46; H 1.40 1.71 1.35; N -3.68 9.19 1.14; H -3.18 9.76 1.86; N 4.06 1.22 2.17; H 3.64 1.74 2.96"}}, {"copies": 18, "per_nm²": 15.0, "mean_of_all_copies_eV": {"rev-vdW-DF2": -0.44, "r²SCAN+rVV10": -0.43, "optB88-vdW": -0.48, "RPBE": 0.08}, "in_rev-vdW-DF2": {"copies_by_their_bonds": {"N to 4 Mo": 6, "N to 3 Mo": 5, "N to 1 Mo": 4, "N to 2 Mo": 3}, "bonds_to_the_slab_Å": {"N–Mo": "1.77 to 2.33"}, "to_the_nearest_other_copy_Å": "2.52 to 2.96", "mean_bader_charge_e": -0.84, "work_function_eV": 3.53, "largest_move_of_a_slab_atom_Å": 0.9, "the_last_copy_is_bonded": "N to 4 Mo", "the_last_copy's_wavenumbers_cm-1": "360 415 507 728 759 3245", "structure_Å": "N 0.55 5.72 1.24; H 0.51 6.09 2.21; N 3.63 6.08 0.18; H 3.07 6.26 1.03; N 3.21 8.56 1.17; H 3.67 8.82 2.05; N 7.17 0.50 1.18; H 6.45 0.62 1.91; N -2.34 4.10 0.21; H -1.97 4.52 1.08; N 4.29 0.90 2.18; H 4.23 0.56 3.15; N 3.00 3.47 1.11; H 3.48 4.00 1.86; N -0.07 2.61 1.18; H -0.69 2.81 1.98; N 5.87 7.83 0.44; H 6.30 8.27 1.26; N 9.64 1.12 0.43; H 9.44 0.52 1.24; N -3.24 8.89 1.26; H -3.49 9.19 2.20; N 5.50 5.01 2.21; H 5.84 4.63 3.10; N 7.81 6.12 1.08; H 8.09 5.59 1.93; N 5.77 10.15 2.35; H 5.52 10.39 3.32; N 8.04 2.99 2.42; H 7.57 2.77 3.31; N 5.80 2.65 0.39; H 5.87 3.24 1.25; N 1.89 1.22 0.40; H 1.93 1.76 1.30; N -0.58 8.35 0.46; H -0.77 8.81 1.36"}}, {"copies": 21, "per_nm²": 17.5, "mean_of_all_copies_eV": {"rev-vdW-DF2": -0.26, "r²SCAN+rVV10": -0.24, "optB88-vdW": -0.29, "RPBE": 0.28}, "in_rev-vdW-DF2": {"copies_by_their_bonds": {"N to 4 Mo": 7, "N to 1 Mo": 6, "N to 3 Mo": 5, "N to 2 Mo": 3}, "bonds_to_the_slab_Å": {"N–Mo": "1.76 to 2.33"}, "to_the_nearest_other_copy_Å": "2.54 to 2.81", "mean_bader_charge_e": -0.83, "work_function_eV": 3.79, "largest_move_of_a_slab_atom_Å": 1.47, "the_last_copy_is_bonded": "N to 4 Mo", "the_last_copy's_wavenumbers_cm-1": "432 515 594 921 1022 3234", "structure_Å": "N -3.23 8.76 1.23; H -2.98 9.29 2.08; N 7.23 0.48 1.24; H 6.50 0.52 1.98; N -1.67 6.41 2.07; H -1.01 6.03 2.75; N 1.92 1.10 0.48; H 2.00 1.19 1.51; N -0.04 4.74 0.04; H -0.62 5.02 0.86; N 5.86 2.64 0.44; H 5.78 3.22 1.30; N 7.51 5.84 1.22; H 7.69 5.18 1.99; N -2.49 4.00 0.24; H -2.21 4.42 1.14; N 5.97 7.80 0.39; H 6.35 8.18 1.28; N 3.46 8.62 1.28; H 4.06 8.83 2.09; N 3.22 3.44 1.24; H 3.85 4.03 1.90; N 5.89 9.89 2.26; H 5.90 10.32 3.20; N 1.20 4.75 2.65; H 1.58 5.43 3.32; N 9.67 1.16 0.38; H 9.57 0.66 1.28; N 7.89 2.97 2.44; H 7.37 2.77 3.31; N 5.15 4.98 2.14; H 5.75 4.88 2.97; N 3.42 6.07 0.16; H 2.88 6.23 1.02; N -0.11 2.28 1.48; H -0.73 2.35 2.30; N 0.72 7.41 1.01; H 0.83 6.83 1.85; N 4.26 1.08 2.33; H 4.07 1.59 3.20; N -1.12 9.89 0.15; H -0.95 9.36 1.02"}}, {"copies": 23, "per_nm²": 19.1, "mean_of_all_copies_eV": {"rev-vdW-DF2": -0.14, "r²SCAN+rVV10": -0.11, "optB88-vdW": -0.17, "RPBE": 0.41}, "in_rev-vdW-DF2": {"copies_by_their_bonds": {"N to 4 Mo": 7, "N to 1 Mo": 6, "N to 3 Mo": 5, "N to 2 Mo": 4, "H to 1 Mo; N to 5 Mo": 1}, "bonds_to_the_slab_Å": {"H–Mo": "2.16", "N–Mo": "1.77 to 2.56"}, "to_the_nearest_other_copy_Å": "2.28 to 2.85", "mean_bader_charge_e": -0.82, "work_function_eV": 3.33, "largest_move_of_a_slab_atom_Å": 1.41, "the_last_copy_is_bonded": "N to 3 Mo", "the_last_copy's_wavenumbers_cm-1": "366 570 726 824 985 3332", "structure_Å": "N 5.81 8.16 0.41; H 6.22 7.70 1.23; N 0.81 1.85 0.37; H 1.29 1.70 1.28; N -3.42 7.59 -0.27; H -3.81 7.09 0.55; N 10.88 0.15 2.26; H 10.72 0.22 3.27; N 3.38 1.64 -0.28; H 3.19 2.22 0.57; N -2.28 6.92 2.35; H -2.86 7.06 3.19; N 6.58 5.68 1.21; H 6.93 5.23 2.07; N -1.15 3.05 1.39; H -0.94 2.28 2.05; N 3.13 8.58 1.08; H 3.53 8.51 2.03; N 4.77 1.87 2.41; H 4.89 2.54 3.17; N -2.89 4.92 0.48; H -2.75 5.56 1.30; N 1.36 3.91 2.42; H 1.32 3.50 3.37; N 9.06 1.25 0.19; H 9.19 0.60 0.98; N 4.13 6.46 2.49; H 3.67 6.51 3.40; N 4.06 4.15 1.10; H 3.50 3.91 1.94; N -0.65 5.37 0.50; H -1.06 5.43 1.44; N 6.83 0.33 1.30; H 7.32 0.74 2.10; N 6.59 3.17 0.17; H 5.88 3.33 0.91; N 2.00 5.53 0.16; H 2.33 5.98 1.03; N 0.42 7.60 1.28; H 0.79 7.02 2.05; N 8.13 2.90 2.69; H 8.34 2.89 3.70; N -4.22 9.86 1.38; H -4.16 9.17 2.13; N -1.85 9.48 1.66; H -2.35 9.60 2.55"}}], "denser_layers": "With 24 copies PET-MAD's relaxations left no such layer: two copies came within bonding distance (31 starts); one of the slab's atoms left its site (1 start). DFT didn't try that count. So the last row is where the search ended, and a real layer may saturate before or after it.", "lower_structures": ["In rev-vdW-DF2, with 18 in the cell, a start in which two copies came within bonding distance ended 0.51 eV a cell lower, so that layer is at best metastable."], "whether_the_methods_agree_on_further_copies": {"margin_eV": 0.05, "on_each_member's_sign": {"agree": 4, "disagree": 0}, "on_each_pair's_order": {"agree": 5, "disagree": 1}}, "doubts": ["Some of these results are doubtful; see the notes after them."], "notes_on_the_results": {"doubts": ["With 11, 14, 15, 18, 21, 23 in the cell, atoms of the slab move by up to 1.5 Å, which the listed structures don't show. So those energies include a lifting of atoms or a rebuilding of the face, which wasn't searched for itself. They can lie several eV a cell above the lowest, so no further copy's energy is listed between such a row and the next."]}, "run_times": ["a search for a fragment's layers with the learned potential PET-MAD (140 atoms): 4,229 s on 16 vCPUs (AMD EPYC).", "anneals by molecular dynamics, and relaxations with a learned potential, and not DFT, 10 runs (86 to 130 atoms): 93 to 163 s each on one shared H100.", "relaxations with a learned potential, and not DFT, 10 runs (86 to 130 atoms): 1 to 2 s each on one shared H100.", "rev-vdW-DF2 relaxation of a slab in our DFT code, 41 runs (84 to 130 atoms): 71 to 946 s each on 16 vCPUs (AMD EPYC, Intel Xeon).", "rev-vdW-DF2 single point on a slab in our DFT code, with a search for lower electronic states, 12 runs (84 to 130 atoms): 73 to 1,672 s each on 16 vCPUs (AMD EPYC, Intel Xeon).", "r²SCAN+rVV10 single point on a slab in our DFT code, with a search for lower electronic states, 11 runs (84 to 130 atoms): 209 to 969 s each on 16 vCPUs (AMD EPYC, Intel Xeon).", "optB88-vdW single point on a slab in our DFT code, with a search for lower electronic states, 11 runs (84 to 130 atoms): 70 to 356 s each on 16 vCPUs (AMD EPYC, Intel Xeon).", "RPBE single point on a slab in our DFT code, with a search for lower electronic states, 11 runs (84 to 130 atoms): 63 to 159 s each on 16 vCPUs (AMD EPYC, Intel Xeon).", "rev-vdW-DF2 force constants of an adsorbate by finite differences in our DFT code, 10 runs (86 to 130 atoms): 242 to 425 s each on 16 vCPUs (AMD EPYC, Intel Xeon)."]}